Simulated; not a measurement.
{"material": "amorphous SiO₂/largely crystalline HfO₂ with an oxide layer of 75% Be and 25% Ge", "family": "dipole layers between amorphous silica and largely crystalline hafnia", "design": {"dopant": "Be", "codopant": "Ge", "share": 25}, "added_cations_1e14_per_cm2": {"Be": 5.44, "Ge": 1.81}, "method": "Learned potentials made this structure. NEP89 quenched the two films, and PET-MAD relaxed them, and then, with every mass set to 25 u, melted the middle of the stack at 5000 K, held it at 3200 K for 4.5 ps, cooled it to 1400 K in 9 ps and then to 100 K, and relaxed it. r²SCAN at 500 eV (PAW, Γ point, dipole correction) then relaxed it for up to 12 steps, towards 0.12 eV/Å. Atoms tagged 0 stayed where the potentials put them, and those tagged 2 moved as one body. The undoped stacks' and crystalline oxides' values were calculated beforehand in the DFT code, with the same PAW files. A threshold shift is the vacuum step of a blank, which is the same stack with a layer of HfO₂, less this stack's.", "check_against_measurements": "This method missed its check: for six elements, differences between mean shifts were 0.32 V off, where 0.25 was allowed and predicting no change gives 0.44. That supports a large change's direction, and not its size. The other quantities are unchecked. No measured shift was compared for Be. No measured shift was compared for Ge.", "limits": "There is no silicon channel, gate metal or fixed charge, and the layer was put at the interface by hand. The potentials have no explicit long-range electrostatics. PET-MAD's energies favour large dipoles more than r²SCAN's do, so it probably exaggerates differences between layers. The slab's free faces can set its gap. The melt's height is fixed by an assumed volume for each oxide, which the added thickness mostly repeats.", "note": "This is one small glass. Its step scatters from glass to glass by 0.6 to 1.2 V, depending on the layer, so only the mean of many is a prediction. A state's shares are as the DFT code divides it among the atoms, and another division would give other shares.", "zero_of_the_shifts": "The blank only adds HfO₂ to HfO₂, which should shift nothing, yet its vacuum step lies 0.26 ± 0.05 V from that of the stack with no layer, for an unknown cause. So the zero of these shifts is unsure by about that much, and those from the blank were mostly more negative than the measured ones.", "threshold_shift_of_all_cells_V": {"mean": 0.095, "standard_error": 0.079, "cells": 124, "mean_from_the_stack_with_no_layer": 0.355}, "r2SCAN": {"vacuum_step_hafnia_less_silica_eV": -1.508, "slab_gap_eV": 4.084, "highest_filled_state_shares": {"Si": 0.02, "O": 0.95, "Hf": 0.01, "Be": 0.02, "Ge": 0.0}, "lowest_empty_state_shares": {"Si": 0.0, "O": 0.45, "Hf": 0.45, "Be": 0.0, "Ge": 0.1}, "threshold_shift_V": -0.358, "largest_force_left_eV_per_angstrom": 0.11, "dopants": {"Be": {"effective_coordination_number": 3.13, "oxygen_bond_angstrom": 1.576, "share_of_its_oxygens_on_Si": 0.67, "share_of_its_oxygens_on_Hf": 0.5}, "Ge": {"effective_coordination_number": 3.87, "oxygen_bond_angstrom": 1.777, "share_of_its_oxygens_on_Si": 0.25, "share_of_its_oxygens_on_Hf": 0.75}}, "Si_O_Si_bridges": 41, "oxygens_on_one_Si": 14, "O_O_bonds": 0}, "structure_from_the_learned_potentials": {"cell_angstrom": [10.5, 10.5, 28.0], "elements": "Si O O O O Si O Si O O O O O O O O Si O O O O Si Si O Si Si Si Si O O O O O O O O O Si O O O Si Si O O O Si O Si Si Si Si O O Si O O O O O O O Si Si O O Si Si O Si O O O O O O O Hf O O O O O O Hf Hf Hf Hf Hf Hf Hf O O Hf Hf Hf Hf Hf Hf Hf Hf Hf Hf O O O O O Hf O O O Hf O O Hf O O O O O O O O O O O O O Hf O O Hf O O O O O Hf O O O O O Be O O O Be Be Ge Be O Ge O O O Be O O Be O", "tags": "000001100110010111111111100010001000000110111110011101001001010011111110221112121112121112222121111112212212211121221112221222122211222211122112111111111111111111", "positions_angstrom": [[9.438, 1.567, 7.392], [3.667, 6.087, 7.551], [10.252, 8.343, 5.771], [7.912, 2.169, 7.544], [0.241, 3.894, 8.673], [2.55, 10.168, 13.716], [3.489, 0.28, 14.836], [0.986, 3.529, 7.299], [6.335, 0.138, 7.306], [6.842, 5.776, 11.64], [5.581, 8.101, 11.591], [3.45, 8.221, 9.074], [4.907, 9.695, 5.414], [1.315, 2.081, 10.644], [9.073, 8.654, 8.27], [3.411, 5.985, 11.831], [10.417, 4.721, 12.596], [8.976, 8.416, 10.895], [1.602, 5.975, 9.723], [4.002, 8.203, 17.262], [1.962, 0.925, 12.851], [6.135, 6.846, 10.732], [8.699, 9.908, 11.568], [9.319, 3.313, 15.42], [0.169, 5.27, 9.561], [6.342, 1.71, 7.661], [2.511, 9.424, 8.484], [1.383, 8.343, 5.975], [1.332, 9.31, 14.406], [2.467, 2.821, 7.422], [5.47, 8.047, 7.355], [5.261, 2.635, 6.845], [5.763, 10.387, 15.967], [9.355, 0.16, 6.611], [1.267, 4.969, 6.625], [10.402, 2.577, 6.536], [9.43, 6.233, 9.011], [3.481, 10.419, 5.826], [10.253, 1.352, 8.786], [1.703, 10.213, 9.62], [4.92, 6.346, 9.695], [2.72, 5.62, 6.305], [1.731, 2.33, 12.161], [10.178, 4.75, 11.029], [5.981, 1.793, 9.268], [3.36, 9.216, 12.668], [2.844, 5.001, 12.948], [7.583, 8.795, 6.026], [6.082, 9.27, 6.491], [6.148, 1.172, 10.766], [4.901, 9.424, 12.188], [8.703, 7.639, 9.467], [2.229, 6.995, 5.541], [10.088, 0.196, 11.208], [9.071, 9.065, 6.682], [2.196, 9.582, 5.256], [3.973, 3.307, 16.752], [1.453, 8.596, 7.581], [3.56, 4.339, 5.638], [7.119, 7.366, 9.535], [3.37, 10.364, 7.466], [1.235, 5.424, 13.173], [4.518, 7.212, 8.363], [3.714, 2.834, 6.325], [7.505, 0.245, 10.828], [9.051, 5.102, 13.327], [0.118, 9.92, 15.301], [6.656, 2.614, 13.405], [1.734, 2.601, 15.348], [0.549, 0.78, 10.05], [6.039, 2.358, 11.889], [3.457, 1.497, 5.395], [0.345, 9.792, 20.718], [3.85, 2.018, 20.926], [5.827, 6.056, 17.973], [9.328, 8.902, 15.481], [7.165, 3.369, 16.969], [7.348, 0.546, 22.306], [5.544, 3.585, 19.111], [7.344, 9.792, 20.719], [0.257, 2.796, 17.536], [2.106, 5.775, 19.02], [0.51, 5.81, 16.991], [5.596, 6.953, 22.737], [7.282, 4.624, 18.565], [3.848, 0.544, 22.305], [8.77, 2.035, 17.22], [7.508, 9.799, 18.655], [2.134, 7.044, 17.525], [2.096, 8.383, 21.202], [9.097, 3.136, 21.222], [9.095, 4.51, 22.691], [2.098, 1.696, 22.742], [9.294, 7.102, 16.958], [5.597, 8.383, 21.202], [0.378, 9.796, 18.532], [2.17, 1.935, 17.264], [5.656, 1.861, 16.659], [7.176, 9.308, 15.022], [3.83, 4.573, 18.534], [3.786, 9.789, 18.628], [7.346, 5.802, 22.316], [3.846, 5.803, 22.316], [5.625, 9.016, 19.112], [9.096, 6.952, 22.737], [5.595, 9.757, 22.669], [5.958, 7.648, 15.21], [2.094, 4.51, 22.691], [5.598, 3.135, 21.223], [5.742, 9.913, 13.51], [6.915, 4.172, 13.861], [1.983, 0.506, 18.751], [0.346, 5.802, 22.315], [7.307, 8.365, 17.141], [3.844, 4.543, 20.737], [0.347, 0.546, 22.305], [10.226, 0.786, 14.339], [8.13, 0.732, 15.669], [9.161, 8.543, 19.043], [0.345, 4.544, 20.735], [5.596, 4.511, 22.69], [7.347, 4.544, 20.736], [2.161, 8.512, 19.076], [0.347, 2.021, 20.926], [9.099, 9.755, 22.67], [2.095, 6.952, 22.735], [4.083, 0.996, 17.641], [3.847, 7.266, 20.92], [0.346, 7.266, 20.918], [9.097, 8.382, 21.202], [3.448, 5.677, 16.811], [8.903, 3.34, 19.049], [2.098, 3.135, 21.222], [9.098, 1.695, 22.744], [7.346, 7.266, 20.919], [7.348, 2.02, 20.928], [2.811, 3.479, 12.281], [6.909, 1.112, 18.068], [0.253, 4.551, 18.566], [5.599, 1.695, 22.744], [2.098, 9.757, 22.67], [2.288, 3.277, 18.904], [9.257, 0.504, 18.493], [3.842, 9.791, 20.717], [2.884, 6.17, 10.469], [3.606, 4.905, 14.319], [8.413, 5.885, 15.78], [5.643, 1.964, 14.553], [8.442, 4.633, 14.831], [8.641, 0.798, 14.048], [5.636, 7.471, 16.906], [7.504, 5.126, 12.788], [4.928, 0.121, 11.077], [0.163, 2.491, 14.7], [0.326, 3.047, 12.941], [8.106, 1.961, 13.293], [0.649, 0.274, 16.607], [5.007, 0.35, 14.608], [0.574, 8.294, 17.127], [8.98, 5.813, 18.542], [3.651, 4.559, 15.746], [8.397, 9.834, 13.187]]}, "structure_after_r2SCAN": {"cell_angstrom": [10.5, 10.5, 28.0], "elements": "Si O O O O Si O Si O O O O O O O O Si O O O O Si Si O Si Si Si Si O O O O O O O O O Si O O O Si Si O O O Si O Si Si Si Si O O Si O O O O O O O Si Si O O Si Si O Si O O O O O O O Hf O O O O O O Hf Hf Hf Hf Hf Hf Hf O O Hf Hf Hf Hf Hf Hf Hf Hf Hf Hf O O O O O Hf O O O Hf O O Hf O O O O O O O O O O O O O Hf O O Hf O O O O O Hf O O O O O Be O O O Be Be Ge Be O Ge O O O Be O O Be O", "tags": "000001100110010111111111100010001000000110111110011101001001010011111110221112121112121112222121111112212212211121221112221222122211222211122112111111111111111111", "positions_angstrom": [[9.438, 1.567, 7.392], [3.667, 6.087, 7.551], [10.252, 8.343, 5.771], [7.912, 2.169, 7.544], [0.241, 3.894, 8.673], [2.685, 10.174, 13.572], [3.589, 0.176, 14.799], [0.986, 3.529, 7.299], [6.335, 0.138, 7.306], [6.926, 5.693, 11.613], [5.672, 8.006, 11.574], [3.45, 8.221, 9.074], [4.907, 9.695, 5.414], [1.403, 2.09, 10.527], [9.073, 8.654, 8.27], [3.346, 6.168, 11.748], [10.491, 4.719, 12.61], [9.072, 8.412, 10.854], [1.557, 6.046, 9.639], [4.278, 8.025, 16.928], [2.202, 1.006, 12.741], [6.2, 6.759, 10.697], [8.786, 9.912, 11.466], [9.561, 3.171, 15.302], [0.159, 5.277, 9.546], [6.342, 1.71, 7.661], [2.511, 9.424, 8.484], [1.383, 8.343, 5.975], [1.447, 9.265, 14.119], [2.467, 2.821, 7.422], [5.47, 8.047, 7.355], [5.261, 2.635, 6.845], [5.933, 10.199, 15.868], [9.355, 0.16, 6.611], [1.267, 4.969, 6.625], [10.402, 2.577, 6.536], [9.43, 6.233, 9.011], [3.481, 10.419, 5.826], [10.253, 1.352, 8.786], [1.723, 10.198, 9.626], [4.994, 6.327, 9.643], [2.72, 5.62, 6.305], [1.868, 2.379, 12.012], [10.223, 4.807, 11.05], [5.987, 1.815, 9.249], [3.47, 9.213, 12.532], [2.924, 5.052, 12.8], [7.583, 8.795, 6.026], [6.082, 9.27, 6.491], [6.225, 1.136, 10.696], [5.016, 9.361, 12.086], [8.736, 7.634, 9.452], [2.229, 6.995, 5.541], [10.172, 0.217, 11.197], [9.071, 9.065, 6.682], [2.196, 9.582, 5.256], [4.253, 3.152, 16.454], [1.453, 8.596, 7.581], [3.56, 4.339, 5.638], [7.168, 7.358, 9.536], [3.37, 10.364, 7.466], [1.323, 5.391, 13.199], [4.518, 7.212, 8.363], [3.714, 2.834, 6.325], [7.608, 0.249, 10.712], [9.134, 5.077, 13.398], [0.224, 9.81, 15.024], [6.761, 2.522, 13.324], [1.988, 2.537, 15.1], [0.594, 0.794, 10.015], [6.1, 2.3, 11.833], [3.457, 1.497, 5.395], [0.671, 9.611, 20.384], [4.176, 1.837, 20.592], [6.013, 5.885, 17.745], [9.502, 8.734, 15.233], [7.473, 3.128, 16.657], [7.674, 0.365, 21.973], [5.903, 3.425, 18.736], [7.67, 9.611, 20.386], [0.604, 2.579, 17.313], [2.406, 5.615, 18.707], [0.749, 5.639, 16.697], [5.922, 6.772, 22.404], [7.651, 4.542, 18.097], [4.174, 0.364, 21.971], [9.1, 1.822, 17.051], [7.78, 9.619, 18.35], [2.417, 6.869, 17.21], [2.422, 8.202, 20.868], [9.423, 2.956, 20.888], [9.421, 4.33, 22.357], [2.424, 1.515, 22.408], [9.572, 6.947, 16.882], [5.923, 8.202, 20.868], [0.682, 9.621, 18.213], [2.517, 1.787, 16.97], [5.961, 1.726, 16.536], [7.354, 9.178, 14.814], [4.188, 4.424, 18.226], [4.108, 9.612, 18.294], [7.672, 5.622, 21.983], [4.172, 5.622, 21.982], [5.923, 8.804, 18.8], [9.422, 6.771, 22.403], [5.921, 9.576, 22.335], [6.244, 7.436, 14.91], [2.42, 4.33, 22.357], [5.924, 2.954, 20.889], [5.842, 9.84, 13.409], [7.012, 4.067, 13.846], [2.286, 0.293, 18.358], [0.672, 5.621, 21.981], [7.546, 8.151, 16.875], [4.17, 4.362, 20.403], [0.673, 0.365, 21.971], [10.359, 0.722, 14.116], [8.288, 0.56, 15.498], [9.452, 8.317, 18.667], [0.671, 4.363, 20.402], [5.922, 4.33, 22.357], [7.673, 4.364, 20.402], [2.471, 8.338, 18.748], [0.673, 1.84, 20.593], [9.425, 9.574, 22.336], [2.421, 6.771, 22.402], [4.42, 0.935, 17.573], [4.173, 7.085, 20.586], [0.672, 7.085, 20.585], [9.423, 8.201, 20.868], [3.724, 5.512, 16.505], [9.204, 3.195, 18.697], [2.424, 2.954, 20.888], [9.424, 1.514, 22.41], [7.672, 7.085, 20.585], [7.674, 1.84, 20.594], [2.873, 3.594, 12.013], [7.235, 0.953, 17.911], [0.601, 4.37, 18.275], [5.925, 1.514, 22.41], [2.424, 9.577, 22.336], [2.618, 3.117, 18.612], [9.549, 0.3, 18.328], [4.168, 9.61, 20.383], [2.764, 6.357, 10.419], [3.838, 4.827, 14.054], [8.401, 5.49, 16.09], [5.787, 1.802, 14.446], [8.497, 4.41, 14.891], [8.758, 0.754, 13.922], [5.896, 7.258, 16.607], [7.578, 5.08, 12.808], [5.053, 0.033, 10.959], [0.392, 2.385, 14.537], [0.454, 3.034, 12.821], [8.225, 1.922, 13.171], [0.736, 0.144, 16.338], [5.137, 0.216, 14.551], [0.841, 8.116, 16.823], [9.386, 5.685, 18.46], [3.917, 4.393, 15.457], [8.481, 9.802, 13.066]]}, "run_times": ["melt and quench of 2 cells with the learned potential PET-MAD, 64 runs (162 atoms): 2,275 to 5,627 s each on 4 vCPUs (AMD EPYC, Intel Xeon).", "r²SCAN relaxation, 128 runs (162 atoms): 109 to 960 s each on 16 vCPUs (AMD EPYC, Intel Xeon).", "HSE06 single point, 4 runs (162 atoms): 334 to 816 s each on 16 vCPUs (AMD EPYC, Intel Xeon)."]}